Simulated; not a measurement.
{"material": "amorphous Si₀.₉Al₀.₁N₁.₃ on Ga₂AsSb", "family": "amorphous insulators on silicon, germanium and other cubic channels", "design": {"channel": "Ga2AsSb", "host": "Si", "guest": "Al", "share": 0.1, "nitrogen": 1}, "what": "one cell of amorphous Si₀.₉Al₀.₁N₁.₃", "formula": "Al6N74Si51", "method": "Quenched from the melt with the learned potential PET-MAD, which also gave the vibrations, and relaxed with its cell in r²SCAN (our DFT code). The gap with vibrations is from one snapshot, so its difference from the gap at rest is noisy. A gap is at Γ. It passes over one filled level for every 20 anions, and up to as many empty ones that are spread over fewer than ten atoms. The optical permittivity is from r²SCAN in VASP.", "check_against_measurements": {"summary": "This method failed its check, against internal photoemission from one group on 12 channels and photoemission from seven groups on silicon. Between channels, a change in the insulator's conduction edge over the channel's valence edge was 0.68 eV off (root mean square), where 0.5 was allowed and predicting no change gives 0.70. A change of insulator was 0.69 eV off for electrons, against 0.64, and 0.87 for holes, against 0.92. Without silica, both were about twice as far off as predicting no change. Against internal photoemission, the conduction edges of insulators other than silica lay 0.5 eV too low on silicon, on average, and 0.5 eV too high on germanium. Barriers for holes were 0.7 eV too high on average, and Al₂O₃'s and HfO₂'s on silicon 0.9 to 2.3 eV too high. Nine of the alloy channels weren't compared, SiGe among them. The channel's gap, which the barrier for electrons subtracts, is unchecked, as are the density, the permittivity and the bonds.", "properties": {}}, "caveats": ["By our own rule, a cell is partly crystallised if its cations' strongest Bragg peak is over half a perfect crystal's. Glassy ones have 0.15 to 0.4 of it, and some lie between.", "The hybrid's gaps of these glasses can miss those of real films by about 2 eV either way. Silica's is 9.9 eV against a measured 8.9 (Afanas'ev and Stesmans, 2000)."], "quench_ps": 14.1, "partly_crystallised": false, "density_g_cm3": 2.651, "optical_permittivity_zz": 3.831, "gap_ev": {"r2scan": 3.145, "hse06": 4.035, "dielectric_dependent_pbe0": 4.877, "dielectric_dependent_pbe0_with_vibrations": 4.603}, "cations": {"Al": {"anions_around": 4.167, "median_bond_angstrom": 1.872}, "Si": {"anions_around": 3.863, "median_bond_angstrom": 1.73}}, "largest_force_left_ev_angstrom": 0.029, "structure_from_learned_potential": {"lattice_angstrom": [[11.821, 0.0, 0.0], [0.0, 11.821, 0.0], [0.0, 0.0, 11.821]], "sites_fractional": [["N", 0.4077, 0.137, 0.0602], ["N", 0.9621, 0.4793, 0.2839], ["Al", 0.5043, 0.5949, 0.5455], ["N", 0.6901, 0.7862, 0.0189], ["N", 0.8036, 0.6205, 0.887], ["Si", 0.3402, 0.0444, 0.1596], ["N", 0.8488, 0.0367, 0.7388], ["Si", 0.3697, 0.8432, 0.8097], ["N", 0.3976, 0.7, 0.4799], ["Si", 0.7379, 0.0152, 0.6619], ["N", 0.3447, 0.5433, 0.2528], ["Si", 0.1053, 0.0126, 0.0838], ["N", 0.6693, 0.1285, 0.6078], ["Si", 0.1804, 0.7872, 0.7457], ["N", 0.9596, 0.2225, 0.8649], ["Al", 0.2478, 0.8158, 0.0404], ["N", 0.7578, 0.3795, 0.942], ["Si", 0.1342, 0.5485, 0.4959], ["Si", 0.6891, 0.324, 0.0537], ["N", 0.0981, 0.3053, 0.2018], ["Si", 0.6491, 0.1036, 0.951], ["Al", 0.7806, 0.0829, 0.1216], ["Si", 0.7392, 0.8216, 0.1539], ["Si", 0.406, 0.2036, 0.3329], ["N", 0.2874, 0.6703, 0.0507], ["N", 0.9731, 0.0073, 0.1588], ["Si", 0.0954, 0.3766, 0.0714], ["N", 0.3412, 0.3747, 0.7736], ["N", 0.9634, 0.4906, 0.7719], ["Si", 0.7144, 0.7121, 0.3769], ["Si", 0.4153, 0.0175, 0.9736], ["N", 0.1634, 0.4367, 0.4052], ["N", 0.8067, 0.821, 0.3898], ["N", 0.01, 0.8348, 0.5315], ["N", 0.5599, 0.9854, 0.9627], ["N", 0.1931, 0.6495, 0.407], ["N", 0.5726, 0.5526, 0.9175], ["N", 0.3444, 0.9865, 0.8454], ["Si", 0.5158, 0.6416, 0.8138], ["Si", 0.6944, 0.7317, 0.6333], ["Si", 0.4873, 0.0227, 0.4046], ["Si", 0.6794, 0.5865, 0.2049], ["N", 0.2177, 0.8687, 0.4888], ["Si", 0.4065, 0.3503, 0.6462], ["Si", 0.7513, 0.9532, 0.3445], ["Si", 0.2143, 0.3165, 0.4655], ["Si", 0.3119, 0.5101, 0.7152], ["N", 0.4067, 0.4893, 0.6082], ["N", 0.5393, 0.2925, 0.6244], ["N", 0.1781, 0.5189, 0.6342], ["N", 0.2638, 0.2333, 0.355], ["N", 0.3768, 0.6088, 0.8056], ["N", 0.6044, 0.1737, 0.8405], ["Si", 0.7035, 0.4973, 0.8756], ["Si", 0.9948, 0.8534, 0.1638], ["Si", 0.9012, 0.5514, 0.3863], ["N", 0.2006, 0.0848, 0.1715], ["N", 0.1367, 0.924, 0.7288], ["N", 0.1643, 0.3049, 0.9657], ["N", 0.6451, 0.1768, 0.0825], ["Si", 0.0908, 0.5499, 0.7515], ["N", 0.5483, 0.3476, 0.0259], ["Si", 0.5872, 0.8483, 0.951], ["N", 0.7917, 0.0732, 0.9646], ["Si", 0.1824, 0.197, 0.6349], ["Si", 0.8707, 0.1122, 0.8533], ["Si", 0.3492, 0.8208, 0.5372], ["N", 0.4623, 0.3023, 0.2389], ["Si", 0.5005, 0.2399, 0.1066], ["Si", 0.1022, 0.4367, 0.2697], ["N", 0.0704, 0.6974, 0.7102], ["N", 0.41, 0.0594, 0.2849], ["Al", 0.9117, 0.3797, 0.8934], ["N", 0.8367, 0.1718, 0.2371], ["N", 0.8337, 0.6873, 0.655], ["N", 0.1522, 0.4943, 0.1444], ["N", 0.1208, 0.0596, 0.945], ["N", 0.7646, 0.5781, 0.3594], ["N", 0.2456, 0.7809, 0.8765], ["N", 0.0549, 0.1374, 0.3411], ["N", 0.6954, 0.275, 0.4122], ["Si", 0.8407, 0.5679, 0.7535], ["N", 0.0909, 0.2713, 0.5408], ["Si", 0.9386, 0.0844, 0.2786], ["Si", 0.8064, 0.6829, 0.0142], ["Si", 0.3563, 0.602, 0.385], ["Si", 0.1351, 0.7791, 0.409], ["N", 0.3504, 0.9301, 0.0719], ["N", 0.4882, 0.1625, 0.4446], ["N", 0.8842, 0.0098, 0.3929], ["N", 0.9858, 0.5966, 0.4984], ["N", 0.632, 0.7315, 0.4943], ["Al", 0.2763, 0.3963, 0.9088], ["Si", 0.1224, 0.9295, 0.5844], ["N", 0.496, 0.7865, 0.8638], ["Si", 0.1012, 0.1997, 0.892], ["N", 0.7809, 0.578, 0.1079], ["N", 0.6808, 0.8869, 0.6318], ["Si", 0.9677, 0.7075, 0.6034], ["N", 0.4529, 0.9208, 0.5089], ["N", 0.7445, 0.3679, 0.1833], ["N", 0.6258, 0.9701, 0.4082], ["Si", 0.1619, 0.1935, 0.2577], ["Si", 0.2784, 0.6353, 0.9104], ["N", 0.4832, 0.5152, 0.4026], ["N", 0.1188, 0.0691, 0.5661], ["Si", 0.6047, 0.223, 0.5049], ["N", 0.9657, 0.411, 0.0333], ["N", 0.0354, 0.8269, 0.3117], ["Si", 0.7524, 0.2739, 0.289], ["N", 0.1137, 0.8674, 0.0869], ["N", 0.3198, 0.8041, 0.6798], ["N", 0.6619, 0.7299, 0.2425], ["Si", 0.4696, 0.4622, 0.2703], ["N", 0.7322, 0.4776, 0.7375], ["Si", 0.6116, 0.2112, 0.713], ["Si", 0.936, 0.8728, 0.4089], ["N", 0.1875, 0.5344, 0.858], ["Si", 0.5915, 0.8747, 0.5129], ["N", 0.7352, 0.9557, 0.2017], ["Si", 0.5031, 0.4829, 0.0283], ["N", 0.554, 0.5239, 0.1666], ["N", 0.5821, 0.659, 0.6866], ["Si", 0.2831, 0.5473, 0.1235], ["Al", 0.8725, 0.4571, 0.144], ["N", 0.3588, 0.4676, 0.025], ["N", 0.1799, 0.16, 0.7716], ["N", 0.2963, 0.2722, 0.5782], ["Si", 0.1988, 0.0237, 0.8228], ["N", 0.8788, 0.7822, 0.1126], ["Si", 0.0509, 0.1514, 0.4779]]}, "structure_after_r2scan": {"lattice_angstrom": [[11.776, -0.079, -0.152], [-0.079, 11.939, -0.107], [-0.152, -0.107, 11.726]], "sites_fractional": [["N", 0.4075, 0.136, 0.0619], ["N", 0.9611, 0.4781, 0.2822], ["Al", 0.504, 0.5947, 0.5493], ["N", 0.6896, 0.7833, 0.0175], ["N", 0.8037, 0.6179, 0.8854], ["Si", 0.3383, 0.0464, 0.1596], ["N", 0.8509, 0.033, 0.7429], ["Si", 0.3691, 0.8434, 0.8115], ["N", 0.3974, 0.7003, 0.4837], ["Si", 0.7375, 0.0158, 0.6648], ["N", 0.3483, 0.5439, 0.2529], ["Si", 0.1032, 0.0125, 0.0814], ["N", 0.674, 0.1317, 0.6114], ["Si", 0.1796, 0.7877, 0.7446], ["N", 0.959, 0.2235, 0.8636], ["Al", 0.2469, 0.8157, 0.041], ["N", 0.7537, 0.3767, 0.9389], ["Si", 0.1335, 0.5488, 0.4951], ["Si", 0.6876, 0.3236, 0.0521], ["N", 0.096, 0.305, 0.1984], ["Si", 0.6465, 0.1018, 0.9517], ["Al", 0.7747, 0.0838, 0.1243], ["Si", 0.7395, 0.8217, 0.1537], ["Si", 0.4079, 0.2067, 0.3345], ["N", 0.2862, 0.6719, 0.0533], ["N", 0.9734, 0.0051, 0.1578], ["Si", 0.0945, 0.3766, 0.0687], ["N", 0.3416, 0.3778, 0.7745], ["N", 0.9614, 0.4902, 0.768], ["Si", 0.7132, 0.7149, 0.3764], ["Si", 0.4156, 0.0162, 0.9762], ["N", 0.1615, 0.4342, 0.4077], ["N", 0.8055, 0.8242, 0.3915], ["N", 0.0114, 0.8312, 0.531], ["N", 0.5602, 0.9835, 0.968], ["N", 0.1898, 0.6471, 0.405], ["N", 0.5717, 0.5501, 0.9154], ["N", 0.343, 0.9854, 0.8472], ["Si", 0.5144, 0.6415, 0.8141], ["Si", 0.6929, 0.7339, 0.6349], ["Si", 0.4887, 0.0259, 0.4065], ["Si", 0.683, 0.5879, 0.2055], ["N", 0.2181, 0.8674, 0.4867], ["Si", 0.4088, 0.3501, 0.6489], ["Si", 0.7528, 0.9548, 0.3466], ["Si", 0.2136, 0.3154, 0.4678], ["Si", 0.3127, 0.5091, 0.7121], ["N", 0.4082, 0.4862, 0.6076], ["N", 0.5429, 0.2939, 0.6288], ["N", 0.178, 0.5215, 0.6349], ["N", 0.2664, 0.2375, 0.3546], ["N", 0.3739, 0.6106, 0.8038], ["N", 0.5942, 0.1641, 0.8402], ["Si", 0.7014, 0.4937, 0.8716], ["Si", 0.9957, 0.8539, 0.162], ["Si", 0.9001, 0.5501, 0.3839], ["N", 0.1997, 0.0873, 0.1694], ["N", 0.1354, 0.9227, 0.7277], ["N", 0.1656, 0.3063, 0.9644], ["N", 0.6427, 0.1785, 0.0827], ["Si", 0.0896, 0.5501, 0.7517], ["N", 0.5454, 0.347, 0.0249], ["Si", 0.5876, 0.8486, 0.9523], ["N", 0.7902, 0.0764, 0.9671], ["Si", 0.1856, 0.1933, 0.6347], ["Si", 0.8726, 0.1105, 0.8579], ["Si", 0.3492, 0.8216, 0.5378], ["N", 0.4641, 0.3043, 0.2406], ["Si", 0.5003, 0.2415, 0.1071], ["Si", 0.1012, 0.4355, 0.2692], ["N", 0.0699, 0.6961, 0.7117], ["N", 0.4086, 0.0624, 0.2869], ["Al", 0.9084, 0.3789, 0.8875], ["N", 0.8349, 0.1687, 0.2424], ["N", 0.8318, 0.6863, 0.6536], ["N", 0.1532, 0.4933, 0.146], ["N", 0.1162, 0.0601, 0.9426], ["N", 0.764, 0.5824, 0.3542], ["N", 0.2465, 0.7802, 0.8768], ["N", 0.0573, 0.1406, 0.3381], ["N", 0.7011, 0.2798, 0.4155], ["Si", 0.8378, 0.5651, 0.7503], ["N", 0.0914, 0.2675, 0.5435], ["Si", 0.9404, 0.0834, 0.2772], ["Si", 0.8056, 0.6808, 0.0136], ["Si", 0.3602, 0.603, 0.3848], ["Si", 0.1339, 0.7756, 0.4079], ["N", 0.3496, 0.9311, 0.0734], ["N", 0.4946, 0.1653, 0.4454], ["N", 0.8911, 0.0096, 0.3938], ["N", 0.985, 0.5959, 0.4985], ["N", 0.6317, 0.7341, 0.4931], ["Al", 0.2739, 0.3999, 0.9074], ["Si", 0.1244, 0.9288, 0.5823], ["N", 0.4945, 0.7857, 0.8643], ["Si", 0.1012, 0.1998, 0.8905], ["N", 0.7813, 0.5772, 0.1067], ["N", 0.678, 0.888, 0.6359], ["Si", 0.9663, 0.7062, 0.6037], ["N", 0.4531, 0.9214, 0.5062], ["N", 0.7492, 0.365, 0.1827], ["N", 0.6274, 0.9719, 0.4103], ["Si", 0.1624, 0.1964, 0.2555], ["Si", 0.2782, 0.6358, 0.9109], ["N", 0.4885, 0.5208, 0.4045], ["N", 0.1233, 0.0664, 0.5619], ["Si", 0.6119, 0.2269, 0.5083], ["N", 0.9651, 0.4123, 0.0287], ["N", 0.0339, 0.8251, 0.3101], ["Si", 0.7565, 0.2751, 0.2909], ["N", 0.1129, 0.8688, 0.0841], ["N", 0.3182, 0.8063, 0.6797], ["N", 0.6626, 0.7308, 0.2395], ["Si", 0.4729, 0.4634, 0.2719], ["N", 0.7299, 0.4742, 0.7338], ["Si", 0.6092, 0.208, 0.7159], ["Si", 0.9377, 0.872, 0.4083], ["N", 0.1842, 0.5343, 0.8625], ["Si", 0.5916, 0.8754, 0.5119], ["N", 0.7351, 0.9554, 0.2021], ["Si", 0.504, 0.4824, 0.028], ["N", 0.5575, 0.5214, 0.1683], ["N", 0.581, 0.6618, 0.6879], ["Si", 0.2829, 0.5491, 0.1234], ["Al", 0.8722, 0.4569, 0.1389], ["N", 0.3589, 0.472, 0.0249], ["N", 0.1811, 0.1579, 0.7722], ["N", 0.2988, 0.2687, 0.5797], ["Si", 0.1974, 0.0232, 0.8226], ["N", 0.8781, 0.7822, 0.1111], ["Si", 0.0517, 0.1485, 0.4762]]}, "run_times": ["r²SCAN and HSE06 on the channel's crystal in our DFT code (8 atoms): 91 s on 16 vCPUs (AMD EPYC).", "melt, quench and vibrations of the glass with PET-MAD, 6 runs (131 atoms): 1,105 to 1,220 s each on 4 vCPUs (Intel Xeon).", "r²SCAN relaxation of the glass in our DFT code, 6 runs (131 atoms): 86 to 969 s each on 16 vCPUs (AMD EPYC, Intel Xeon).", "levels of the glass in our DFT code, once with HSE06 and twice with dielectric-dependent PBE0, 6 runs (131 atoms): 149 to 343 s each on 16 vCPUs (AMD EPYC, Intel Xeon).", "melt and quench of the insulator on the channel with PET-MAD, 10 runs (280 atoms): 1,093 to 2,059 s each on 16 vCPUs (AMD EPYC).", "r²SCAN relaxation of the stack in our DFT code, 10 runs (280 atoms): 195 to 522 s each on 16 vCPUs (AMD EPYC, Intel Xeon)."]}